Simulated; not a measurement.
{"formula": "K2NaTlBr6", "space_group": "P2_1/c", "property": "orbital make-up of the electronic states", "method": {"name": "r²SCAN+rVV10, with Löwdin's projections of the states", "program": "our DFT code", "known_error": "In our tests on 61 crystals, our DFT code and VASP agreed within 0.05 eV on a centre and 1 point on a share nine times in ten, but another choice of orbitals often changes a share by 10 to 60% of itself, and typically moves a centre by 0.1 eV, or by 0.3 for an early metal's d and 0.7 for a metal's p."}, "notes": ["Our DFT code projects the states on free atoms' orbitals, made orthogonal by Löwdin's method, and our own script averages over energy, so counts and shares are approximate.", "A shell's centre is the mean energy of the middle 80% of its filled states, over all its element's atoms, and its marks are the means around their 10% and 90% points. Its count includes its share of the bonds, so a formally empty shell has one too.", "Energies are from the valence-band top, and states are counted down to −17 eV. A shell may have gaps between its marks, so its centre is a mean and needn't be a level. Weight in a distant band can pull a mark far out, and the centre too.", "The shares of the highest filled and the lowest empty state are means over any states that are degenerate with them. Those within 0.3 eV can differ, since a flatter band nearby can outweigh that state.", "The rest of the states lies in shells that aren't named, such as most elements' outer s, or in no orbital, as between the atoms. Most metals' empty p shells aren't projected on, so their neighbours' counts and shares take in part of that weight.", "These states are calculated without spin–orbit coupling, which would split Br 4p and Tl 6p.", "The remaining notes are on the crystal's structure and ground state.", "The gap of a halide in r²SCAN+rVV10 is typically 25 to 35% too narrow, by our tests."], "structure": {"cell": {"a": 7.364, "b": 7.954, "c": 12.967, "beta": 124.06}, "sites": [["K", "4e", 0.2152, 0.0923, 0.7508], ["Na", "2a", 0, 0, 0], ["Tl", "2d", 0.5, 0, 0.5], ["Br", "4e", 0.1371, 0.1817, 0.4473], ["Br", "4e", 0.2727, 0.6988, 0.4487], ["Br", "4e", 0.367, 0.0218, 0.256]], "relaxed_in": "r²SCAN+rVV10", "starting_structure": "a calculated one from the Alexandria database"}, "values": {"filled_shells": {"K 3p": {"electrons_per_atom": 6.0, "centre_eV": -11.53, "lower_mark_eV": -11.6, "upper_mark_eV": -11.5}, "Tl 6s": {"electrons_per_atom": 1.1, "centre_eV": -5.26, "lower_mark_eV": -10.1, "upper_mark_eV": -5.1}, "Tl 6p": {"electrons_per_atom": 1.4, "centre_eV": null, "lower_mark_eV": null, "upper_mark_eV": -1.8}, "Br 4p": {"electrons_per_atom": 5.5, "centre_eV": -0.84, "lower_mark_eV": -2.3, "upper_mark_eV": -0.1}}, "shares_within_0.3_eV_of_the_valence_band_top_percent": {"Br 4p": 99, "the rest": 1}, "shares_within_0.3_eV_of_the_conduction_band_bottom_percent": {"Br 4p": 52, "Tl 6s": 38, "the rest": 10}, "shares_of_the_highest_filled_state_percent": {"Br 4p": 99, "the rest": 1}, "shares_of_the_lowest_empty_state_percent": {"Br 4p": 46, "Tl 6s": 35, "the rest": 19}}, "ground_state": {"method": "r²SCAN+rVV10", "program": "our DFT code", "energy_above_hull_meV_per_atom": 0, "magnetic_order": "none"}, "notes_on_the_results": {"notes": ["Part of Tl 6p lies far down, among the s bands, which pull its lower mark down to −13.3 eV, and can pull its centre too, which comes out at −5.64 eV, so neither is given as a value.", "The highest energy at which K 3p holds most of the states is −11.48 eV, and the next band begins 1.15 eV above that."]}, "run_times": {"this_property": ["Our DFT code, r²SCAN+rVV10 single point with density of states (20 atoms, 48 k-points, 336-point k-mesh for the density of states): 58 s on 16 vCPUs (Intel Xeon)."]}}